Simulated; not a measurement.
{"subject": "Diffusion of one Ti adatom on W(110) under 3% of biaxial tension", "series": ["Adatoms on W(110) under 3% of biaxial tension, in which the adatom changes", "Ti adatoms on W(110), under strain, in which the biaxial strain changes"], "substrate": "The cell has W₆₄ and one adatom, in 11.28 × 11.28 Å at 109°, and is 22.2 Å high. It was cut from the bcc crystal (a = 3.162 Å in r²SCAN+rVV10), with close-packed rows along x, and its lowest 32 atoms are held. The clean slab was relaxed in each semilocal method, also from one random shake, which found nothing lower by over 0.02 eV. No other reconstruction was tried, whatever the real face does.", "method": {"r²SCAN+rVV10": "Plane-wave PAW in the DFT code, with a cutoff of 450 eV (the middle of a smooth one), 3 × 3 k-points centred on Γ, Gaussian smearing of 0.15 eV extrapolated to zero, and a dipole correction. Spin is collinear, with a free moment. Each site and saddle is converged to 0.03 eV/Å on DFT's own forces, and each saddle's DFT curvature along its path is negative or nearly zero, unless a doubt says otherwise. Forces had an SCF tolerance of 1e-6 eV an atom, which is looser than the default. Each energy had the default, and the program's search for lower electronic states.", "PBEsol": "Converged in the same way at its own lattice constant (-0.2%), with a cutoff of 420 eV. Its points began at r²SCAN+rVV10's, and it had no search of its own for other sites or paths.", "RPBE": "Converged in the same way at its own lattice constant (+1.1%), with a cutoff of 420 eV. Its points began at r²SCAN+rVV10's, and it had no search of its own for other sites or paths.", "search": "The learned potential PET-MAD-S v1.6.0 and then PET-OMAD-S v1.0.0, corrected to this case's 11 r²SCAN+rVV10 points, proposed the structures. From 6 unlike places it found 1 site and traced 2 paths between sites, and 2 exchanges with one surface atom, of which DFT followed the lowest if it came within about 0.6 eV of the hops. Every energy here is DFT's, but which sites a saddle joins, and the stability of each point in other directions, rest on that corrected potential. An exchange that DFT didn't follow can still end far below the adatom's lowest site.", "left_out": "The energies have no zero-point or thermal part, and no spin–orbit coupling. The cell is neutral, and the surface has no defects but those named."}, "known_errors": ["No measurement on a strained, capped, alloyed or partly covered metal was compared. Against 87 measured barriers on flat faces, mostly of metals, r²SCAN+rVV10's median error is 26% (0.08 eV), more often too high than too low, which misses our mark of 20%. Between cases that share an adatom or a substrate and differ by over 0.1 eV, it has the right order in 169 of 186 pairs, with a mean error of 47% of the mean difference. The measurements have errors too, and those of different laboratories sometimes differ severalfold. On the 67 that all three have, the median errors are 25% in r²SCAN+rVV10, 26% in PBEsol and 19% in RPBE.", "Against 26 measured adsorption energies of metal atoms, nearly all on metals, r²SCAN+rVV10's median error is 26% (0.53 eV; always guessing the measured median gives 15%), and it binds too strongly in 21. That misses our mark of 10%.", "A harder search from other starts, begun on another potential, was made for 24 random cases of this sort. It changed none of 31 barriers by over 0.03 eV, and 2 more had a value in only one of the searches. Rearranged structures are only met by chance, and it met one over 0.1 eV below the usual search's lowest in 1 of those cases. In one its lowest site was 1.6 eV (20%) higher.", "In 15 random cases on flat metals, two more layers with a finer k-mesh and more vacuum changed barriers by a mean of 0.01 eV (2% of their mean size) and at most 0.03 eV, and adsorption energies by a mean of 0.04 eV (1% or less of their mean size) and at most 0.14 eV. In 1 case the larger cell gave no barrier. In one more the two cells' lowest sites were unlike structures, 2.8 eV apart.", "In 11 random cases on flat metals, a wider cell changed barriers by a mean of 0.01 eV (3% of their mean size) and at most 0.07 eV, and adsorption energies by a mean of 0.04 eV (1% of their mean size) and at most 0.11 eV. In one more the two cells' lowest sites were unlike structures, 1.1 eV apart."], "meanings": "An adsorption energy is from the clean slab and the free atom, and is negative where the atom binds. A barrier for hopping is the highest saddle on the lowest route that was found from the adatom's lowest site to a copy of it, less that site's energy. A structure counts as rearranged, and not as a site, if an atom of the slab has left its place, or if the adatom lies over 2 Å below where it would touch the slab from above (by covalent radii).", "energies_eV": {"barrier for hopping, in the easiest direction": {"r²SCAN+rVV10": 0.526, "PBEsol": 0.5, "RPBE": 0.496}, "adsorption energy": {"r²SCAN+rVV10": -5.285, "PBEsol": -6.007, "RPBE": -5.067}}, "agreement_between_methods": ["The barrier for hopping spans 0.030 eV among these 3 methods, or 6% of their mean size.", "The adsorption energy spans 0.940 eV among these 3 methods, or 17% of their mean size.", "They agree on the sign of each energy that more than one of them gives."], "rates_per_second": {"about": "At 25, 100, 250 and 400 °C, for crossing one copy of that saddle from the site that its barrier counts from, by transition-state theory with no tunnelling or recrossing. Every method takes r²SCAN+rVV10's prefactors, which treat the adatom alone, on a held slab, as a quantum harmonic oscillator. The prefactors haven't been checked against measurements, and an error of 0.1 eV in a barrier changes a rate 49-fold at 25 °C and 5.6-fold at 400 °C.", "hopping, in the easiest direction": {"prefactor": "3.0e12, 3.0e12, 3.0e12, 3.0e12 (from vibrations of 2.5, 4.5 and 7.7 THz at the site, and 3.9 and 7.3 THz across the saddle)", "r²SCAN+rVV10": "3.9e3, 2.4e5, 2.6e7, 3.5e8", "PBEsol": "1.1e4, 5.4e5, 4.6e7, 5.4e8", "RPBE": "1.3e4, 6.1e5, 5.0e7, 5.8e8", "fastest_over_slowest": "3.2, 2.5, 1.9, 1.7"}}, "routes_in_r²SCAN+rVV10": {"barrier for hopping, in the easiest direction": "Routes of this height span the whole plane. On the corrected potential one of them has 1 move, of 2.8 Å, and advances by (-0.9, 2.7) Å."}, "sites_and_saddles_in_r²SCAN+rVV10": {"lowest site": {"place": "a long bridge (the lattice's own site)", "nearest_neighbours_A": "2 W at 2.56, 2 W at 2.94", "height_over_the_clean_slab's_outermost_atom_A": 1.95, "most_displaced_atom_of_the_slab": "W, by 0.08 Å", "adatom's_Bader_charge_e": 0.81, "adatom's_Hirshfeld_moment_muB": 1.2, "cell's_moment_muB": 1.41, "change_in_the_work_function_eV": -0.7, "atoms_around_the_adatom_A": "Ti 0.00 0.00 0.00; W 0.95 1.35 -1.96; W -0.95 -1.35 -1.96; W 1.84 -1.30 -1.88; W -1.85 1.30 -1.88; W 0.00 0.00 -4.07"}, "saddle of the hop": {"energy_over_the_lowest_site_eV": 0.526, "place": "a short bridge", "nearest_neighbours_A": "2 W at 2.52", "height_over_the_clean_slab's_outermost_atom_A": 2.01, "most_displaced_atom_of_the_slab": "W, by 0.08 Å", "adatom's_Bader_charge_e": 0.81, "adatom's_Hirshfeld_moment_muB": 1.26, "cell's_moment_muB": 1.31, "change_in_the_work_function_eV": -0.7, "adatom's_rough_share_of_the_motion_along_the_path": 0.97, "atoms_around_the_adatom_A": "Ti 0.00 0.00 0.00; W 1.48 0.03 -2.04; W -1.48 -0.03 -2.04; W -0.46 -2.60 -1.95; W 0.46 2.60 -1.95; W 2.35 -2.63 -1.97; W -2.35 2.63 -1.97"}}, "clean_surface": {"work_function_eV": {"r²SCAN+rVV10": 4.85, "PBEsol": 4.8, "RPBE": 4.55}, "top_layer's_d_band_centre_from_the_Fermi_level_eV": {"r²SCAN+rVV10": {"W": 0.07}}}, "free_atom": {"moment_muB": {"r²SCAN+rVV10": 4.0, "PBEsol": 4.0, "RPBE": 3.7}, "note": "Each is that method's lowest state, while the real atom has 2 unpaired electrons (by ASE's table)."}, "run_times": ["r²SCAN+rVV10 relaxation of a bulk metal in the DFT code (1 atoms): 9 s on 8 vCPUs (AMD EPYC).", "r²SCAN+rVV10 relaxation of a clean slab (64 atoms): 387 s on 16 vCPUs (AMD EPYC).", "search for sites and paths on the learned potential PET-MAD-S v1.6.0 (65 atoms): 187 s on 8 vCPUs (AMD EPYC).", "r²SCAN+rVV10 single points that steer the search in the DFT code, 2 runs (65 atoms): 22 to 27 s each on one H100.", "search for sites and paths on the learned potential PET-OMAD-S v1.0.0, corrected to the DFT points so far, 2 runs (65 atoms): 126 to 146 s each on 8 vCPUs (AMD EPYC, Intel Xeon).", "r²SCAN+rVV10 points that settle a minimum, and its search for lower states, in the DFT code (65 atoms): 40 s on one H100.", "r²SCAN+rVV10 points that settle a saddle, and its search for lower states, in the DFT code (65 atoms): 48 s on one H100.", "r²SCAN+rVV10 single point of a clean slab, with the search for lower states, in the DFT code (64 atoms): 811 s on 16 vCPUs (Intel Xeon).", "r²SCAN+rVV10 states of a free atom in the DFT code (1 atoms): 146 s on 8 vCPUs (AMD EPYC).", "r²SCAN+rVV10 single points for the adatom's vibrations in the DFT code, 2 runs (65 atoms): 45 to 47 s each on one H100.", "PBEsol relaxation of a bulk metal in the DFT code (1 atoms): 8 s on 8 vCPUs (AMD EPYC).", "PBEsol relaxation of a clean slab, 2 runs (64 atoms): 20 to 214 s each on 16 vCPUs (AMD EPYC).", "PBEsol single point of a clean slab, with the search for lower states, in the DFT code (64 atoms): 203 s on 16 vCPUs (AMD EPYC).", "PBEsol states of a free atom in the DFT code (1 atoms): 24 s on 8 vCPUs (AMD EPYC).", "PBEsol points that settle a minimum, and its search for lower states, in the DFT code (65 atoms): 25 s on one H100.", "PBEsol points that settle a saddle, and its search for lower states, in the DFT code (65 atoms): 47 s on one H100.", "RPBE relaxation of a bulk metal in the DFT code (1 atoms): 7 s on 8 vCPUs (AMD EPYC).", "RPBE relaxation of a clean slab, 2 runs (64 atoms): 21 to 214 s each on 16 vCPUs (AMD EPYC).", "RPBE single point of a clean slab, with the search for lower states, in the DFT code (64 atoms): 213 s on 16 vCPUs (AMD EPYC).", "RPBE states of a free atom in the DFT code (1 atoms): 65 s on 8 vCPUs (AMD EPYC).", "RPBE points that settle a minimum, and its search for lower states, in the DFT code (65 atoms): 29 s on one H100.", "RPBE points that settle a saddle, and its search for lower states, in the DFT code (65 atoms): 35 s on one H100."]}